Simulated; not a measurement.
{"formula": "Na2Sm2Ti3O10", "space_group": "I4/mmm", "property": "Bader charges", "method": {"name": "r²SCAN, with Bader's analysis of the density", "program": "our DFT code", "known_error": "In our tests on ten compounds of lanthanides with 4f in the core, our DFT code's charge on the lanthanide was 0.03 to 0.08 e higher than VASP's, and no other element's differed by more."}, "notes": ["Sites are numbered by element in the order of the structure's list, and are given only where an element's atoms differ by 0.05 e or more.", "A Bader charge is not an oxidation state: in a salt it's usually smaller, and in an alloy it also counts how the atoms share the space.", "Our own script averages the atoms' charges, and gives any maximum of the density on a bond between two like atoms of a non-metal or metalloid to those atoms.", "The remaining notes are on the crystal's structure and ground state.", "Sm is calculated as trivalent, with its 4f electrons held in the core, so their moment and levels are left out. Its PAW file is pslibrary's, regenerated with an added f projector that was set by agreement with VASP.", "Sm's empty 4f level may really lie below the conduction band, and narrow the gap.", "The gap in r²SCAN is usually too narrow, unless a real 4f level lies inside it."], "values": {"mean_charges_e": {"Na": 0.89, "Sm": 2.23, "Ti": 2.31, "O": -1.32}, "charges_of_unlike_sites_e": {"O1": -1.33, "O2": -1.36, "O3": -1.25, "O4": -1.32}, "mean_basin_volumes_Å3": {"Na": 9.2, "Sm": 15.1, "Ti": 6.6, "O": 13.7}}, "structure": {"cell": {"a": 3.802, "c": 28.394}, "sites": [["Na", "4e", 0, 0, 0.288], ["Sm", "4e", 0, 0, 0.4247], ["Ti", "2a", 0, 0, 0], ["Ti", "4e", 0, 0, 0.1464], ["O", "4c", 0, 0.5, 0], ["O", "4e", 0, 0, 0.0674], ["O", "4e", 0, 0, 0.2079], ["O", "8g", 0, 0.5, 0.131]], "relaxed_in": "r²SCAN", "starting_structure": "a calculated one from the Materials Project"}, "ground_state": {"method": "r²SCAN", "program": "our DFT code", "energy_above_hull_meV_per_atom": 46, "magnetic_order_without_4f_moments": "none"}, "run_times": {"this_property": ["Our DFT code, r²SCAN single point with Bader charges (17 atoms, 200 k-points): 25 s on 4 vCPUs (AMD EPYC)."]}}